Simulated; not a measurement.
{"formula": "Na2Ni2TiS4", "space_group": "C2/m", "property": "orbital make-up of the electronic states", "method": {"name": "r²SCAN, with Löwdin's projections of the states", "program": "our DFT code", "known_error": "In our tests on 61 crystals, our DFT code and VASP agreed within 0.05 eV on a centre and 1 point on a share nine times in ten, but another choice of orbitals often changes a share by 10 to 60% of itself, and typically moves a centre by 0.1 eV, or by 0.3 for an early metal's d and 0.7 for a metal's p."}, "notes": ["Our DFT code projects the states on free atoms' orbitals, made orthogonal by Löwdin's method, and our own script averages over energy, so counts and shares are approximate.", "A shell's centre is the mean energy of the middle 80% of its filled states, over all its element's atoms, and its marks are the means around their 10% and 90% points. Its count includes its share of the bonds, so a formally empty shell has one too.", "Energies are from the Fermi level, and states are counted down to −12 eV, or −17 for Ti 3d and S 3p. A shell may have gaps between its marks, so its centre is a mean and needn't be a level. Weight in a distant band can pull a mark far out, and the centre too.", "Densities of states are of both spins, and are converged to about 5%, except beside narrow peaks and in dips. Those at the Fermi level are averaged over about 0.1 eV, so beside a steep edge they take in its tail.", "The rest of the states lies in shells that aren't named, such as most elements' outer s, or in no orbital, as between the atoms. Most metals' empty p shells aren't projected on, so their neighbours' counts and shares take in part of that weight.", "The remaining notes are on the crystal's structure and ground state.", "r²SCAN can give a metal moments that are too large, or that the real one lacks, and can choose the wrong order."], "caution": "The crystal's structure or ground state is in some doubt; see the notes after the results.", "structure": {"cell": {"a": 13.262, "b": 3.547, "c": 6.919, "beta": 110.86}, "sites": [["Na", "4i", 0.1325, 0, 0.5566], ["Ni", "4i", 0.3184, 0, 0.0087], ["Ti", "2a", 0, 0, 0], ["S", "4i", 0.2005, 0, 0.1938], ["S", "4i", 0.4865, 0, 0.2388]], "relaxed_in": "r²SCAN", "starting_structure": "a calculated one from the Alexandria database"}, "values": {"filled_shells": {"Ni 3d": {"electrons_per_atom": 8.7, "centre_eV": -2.11, "lower_mark_eV": -4.6, "upper_mark_eV": -0.6}, "Ti 3d": {"electrons_per_atom": 2.7, "centre_eV": -3.14, "lower_mark_eV": null, "upper_mark_eV": -0.6}, "S 3p": {"electrons_per_atom": 4.9, "centre_eV": -4.16, "lower_mark_eV": -5.9, "upper_mark_eV": -1.3}}, "states_at_the_fermi_level_per_eV_per_atom": 0.38, "mean_states_per_eV_per_atom_in_ranges_from_the_fermi_level": {"−1.5 to 0 eV": 0.74, "−0.3 to 0 eV": 0.58, "0 to 0.3 eV": 0.39, "0 to 1.5 eV": 0.55}, "shares_at_the_fermi_level_percent": {"Ni 3d": 55, "S 3p": 27, "Ti 3d": 13, "the rest": 4}, "states_at_the_fermi_level_per_eV_per_atom_of_its_element": {"Ni 3d": 0.95, "Ti 3d": 0.46, "S 3p": 0.23}}, "ground_state": {"method": "r²SCAN", "program": "our DFT code", "energy_above_hull_meV_per_atom": 30, "magnetic_order": "ferrimagnetic", "kind_of_order_is_decided_in_this_method": false}, "notes_on_the_results": {"notes": ["Part of Ti 3d lies far down, among the s bands, which pull its lower mark down to −7.9 eV, so that isn't given as a value.", "Within 1.5 eV of the Fermi level the density of states, per eV and atom and averaged over about 0.1 eV, is highest (1.17) at the lower end of that range. Within 1.5 eV of the Fermi level it is lowest (0.27) at +0.65 eV.", "The remaining notes are on the crystal's structure and ground state.", "The magnetic order is undecided, since the lowest states are too close to rank with confidence."]}, "run_times": {"this_property": ["Our DFT code, r²SCAN single point with density of states (9 atoms, 600 k-points, 3,610-point k-mesh for the density of states, spin-polarised): 3.0 min on 16 vCPUs (Intel Xeon)."]}}